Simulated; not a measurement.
{"title": "Dissociative adsorption, on bare Ge(100), with buckled dimers (p(2×2)): AlCl₃ monomer dissociates at its bond to Cl", "sort": "dissociative adsorption", "process": "Steps of this sort occur in chemical vapour and atomic layer deposition. These molecules and this surface are one of many combinations that were calculated for comparison, and need not be a working process.", "equation": "AlCl₃ → AlCl₂* + Cl*", "notation": "A star marks what is bound to the surface. AlCl₃ arrives as a monomer. Such compounds can form dimers or chains, and the energies leave out what it takes to part those.", "surface": "bare Ge(100), with buckled dimers (p(2×2))", "molecules": ["AlCl₃, aluminium trichloride"], "series": [{"series": "on several surfaces: AlCl₃ monomer dissociates at its bond to Cl", "what_changes": "the surface", "here": "bare Ge(100), with buckled dimers (p(2×2))"}, {"series": "on bare Ge(100), with buckled dimers (p(2×2)): MCl₃ dissociates at its bond to Cl", "what_changes": "the central atom M", "here": "Al (monomer)"}, {"series": "on bare Ge(100), with buckled dimers (p(2×2)): AlL₃ dissociates at its bond to L", "what_changes": "the ligand L", "here": "Cl (monomer)"}], "method": {"slab": "The slab was cut from the bulk crystal, with 7 atomic layers and an H-capped back. The lowest 2 layers and their H are held. The cell has r²SCAN+rVV10's own lattice constants. The p(2×2) buckling stands in for the real face's closely related c(4×2). For this record DFT relaxed all but the 32 held atoms of the slab's 72 (Ge₅₆H₁₆), in a periodic cell of 11.31 by 11.31 Å at 90° (1.28 nm²) that is 25 Å high.", "dft": "Plane-wave PAW DFT in our DFT code, with a cutoff of 510 eV (around which the plane waves fade out), a 2×2 mesh of k-points shifted from Γ by 0.5 and 0.5 of a step, Gaussian smearing of 0.01 eV and a dipole correction. Each gas is one molecule in a box, at the same cutoff. Structures were converged on r²SCAN+rVV10's own forces, to 0.03 eV/Å unless a doubt says otherwise, by our optimiser, in which a learned potential only chooses the next point. Each energy is then a single point with a search for lower electronic states, magnetic ones included. The values in HSE06-D3(BJ), rev-vdW-DF2 and RPBE are such single points on r²SCAN+rVV10's structures, and not those methods' own minima or saddles. RPBE has no dispersion term, so can put a state that dispersion binds, as it does a large adsorbed molecule, far too high.", "search": "Paths were searched with the potential PET-MAD (PET-MAD-S 1.6, learned from r²SCAN without spin), with D3(BJ) added. From 8 choices of reacting atoms it relaxed 197 poses with the bonds half made, tried to climb from 23 of them to saddles, and drove the bonds from 20 other starts, and found 27 paths, repeats included. The choices were of these sorts: with the molecule's Al brought to a Ge atom bonded to three Ge, and its Cl to a Ge atom bonded to three Ge, across the bond between those; with the molecule's Al brought to a Ge atom bonded to three Ge, and its Cl to a Ge atom bonded to three Ge. A second learned potential made 132 further searches for saddles and relaxed 200 poses of the adsorbed gas. 5 of the lowest paths were then tried in DFT. The record gives one that runs downhill from the gas if there is one, and otherwise the lowest, preferring those without side reactions. Each saddle has a negative curvature in DFT, and was followed down on both sides. A lower path, or another reaction altogether, may exist. Any barrier between the gas and the path's start wasn't searched for in DFT.", "zero_point_terms": "They are harmonic, from the vibrations of 10 atoms at and around the reacting bonds, with all the others held. Each is for r²SCAN+rVV10's own states, and needn't suit a method whose value is between others.", "warnings": "The optimiser's points go through the program's interface for dynamics, which can warn of a trajectory's energy whenever the search jumps to an unrelated structure. A real change of electronic state at a given structure shows against its single point, and is then listed as a doubt."}, "known_errors": ["This sort of step missed our check against measurements. Against 2 measured activation energies of water's and methanol's sticking on Si(001), with zero-point terms added, r²SCAN+rVV10 was off by 0.45 eV on average (123% of their mean size), and too low in each. On the same structures the error was 0.27 eV (74%) in HSE06-D3(BJ), 0.33 eV (92%) in rev-vdW-DF2, 0.15 eV (40%) in RPBE. An apparent activation energy of sticking is only a rough measure of the saddle's energy from the gas. No precursor was checked.", "In 97 random steps of this kind, searched with one potential, a second search with twice the tries found a path more than 0.1 eV lower, or one with no barrier, in 16, where barriers averaged 0.9 eV. Three slower ones hadn't ended, and neither search can find a mechanism that wasn't among its routes.", "On our structures, mostly of non-metals, VASP's single points repeated 133 of r²SCAN+rVV10's barriers to 0.008 eV on average (1% of their mean size), and 159 reaction energies to 0.012 eV (1%). A finer k-mesh moved such values by under 0.01 eV on average (under 1%), and by 0.17 eV at most.", "Energies are electronic ones, extrapolated to no smearing, with no zero-point, thermal or entropy terms and no spin–orbit coupling. They hold for this slab and coverage, and the slab's size wasn't varied for this case."], "doubts": ["Some of these results are doubtful; see the notes after them."], "reacting_bonds": {"site_and_mechanism": "with the molecule's Al brought to a Ge atom bonded to three Ge, and its Cl to a Ge atom bonded to three Ge, across the bond between those", "bonds_to_form": ["Al73–Ge50", "Cl74–Ge53"], "bonds_to_break": ["Al73–Cl74"], "bonds_free_to_break_or_stay": ["Ge50–Ge53"]}, "outcome": "One saddle was found on the path.", "values": [{"quantity": "barrier", "definition": "The energy of the saddle less that of the path's start.", "eV": {"r²SCAN+rVV10": 0.55, "HSE06-D3(BJ)": 0.51, "rev-vdW-DF2": 0.52, "RPBE": 0.43}, "agreement": "The slab's 3 methods with dispersion span 0.04 eV, or 7% of r²SCAN+rVV10's value.", "zero_point_term_to_add_eV": {"r²SCAN+rVV10": -0.01}}, {"quantity": "saddle's energy from the gas", "definition": "The energy of the saddle less that of the reactants apart. It's negative where the saddle lies below the gas's level.", "eV": {"r²SCAN+rVV10": -1.23, "HSE06-D3(BJ)": -1.44, "rev-vdW-DF2": -1.0, "RPBE": -0.43}, "agreement": "The slab's 3 methods with dispersion agree on the sign, and span 0.44 eV, or 36% of r²SCAN+rVV10's value. RPBE, without dispersion, has the same sign as r²SCAN+rVV10.", "zero_point_term_to_add_eV": {"r²SCAN+rVV10": 0.02}}, {"quantity": "reverse barrier", "definition": "The energy of the saddle less that of the path's end.", "eV": {"r²SCAN+rVV10": 0.04, "HSE06-D3(BJ)": 0.07, "rev-vdW-DF2": 0.05, "RPBE": -0.12}, "agreement": "The slab's 3 methods with dispersion span 0.03 eV. RPBE, without dispersion, has the opposite sign to r²SCAN+rVV10.", "zero_point_term_to_add_eV": {"r²SCAN+rVV10": 0.0}}, {"quantity": "largest rise", "definition": "Each method's own largest rise from one state to a later one, between the reactants and the products, among the states that it calculated. In r²SCAN+rVV10 it's from the path's start to the saddle.", "eV": {"r²SCAN+rVV10": 0.55, "HSE06-D3(BJ)": 0.51, "rev-vdW-DF2": 0.52, "RPBE": 0.55}, "agreement": "The slab's 3 methods with dispersion span 0.04 eV, or 7% of r²SCAN+rVV10's value.", "zero_point_term_to_add_eV": {"r²SCAN+rVV10": -0.01}}, {"quantity": "adsorption energy", "definition": "The energy of the path's start less that of the reactants apart. It's negative where the gas binds. In that state Ge53–Cl74 formed already, though none of the step's bonds has parted. Only places near the reacting sites were searched.", "eV": {"r²SCAN+rVV10": -1.78, "HSE06-D3(BJ)": -1.95, "rev-vdW-DF2": -1.52, "RPBE": -0.85}, "agreement": "The slab's 3 methods with dispersion agree on the sign, and span 0.43 eV, or 24% of r²SCAN+rVV10's value. RPBE, without dispersion, has the same sign as r²SCAN+rVV10.", "zero_point_term_to_add_eV": {"r²SCAN+rVV10": 0.03}}, {"quantity": "reaction energy", "definition": "The energy of the path's end less that of the reactants apart. It's negative where the step releases energy. The product is the minimum in which this path ends, and may not be the lowest.", "eV": {"r²SCAN+rVV10": -1.27, "HSE06-D3(BJ)": -1.51, "rev-vdW-DF2": -1.05, "RPBE": -0.3}, "agreement": "The slab's 3 methods with dispersion agree on the sign, and span 0.46 eV, or 36% of r²SCAN+rVV10's value. RPBE, without dispersion, has the same sign as r²SCAN+rVV10.", "zero_point_term_to_add_eV": {"r²SCAN+rVV10": 0.02}}, {"quantity": "reaction energy to the lowest product found", "definition": "The same equation's energy, to the lowest product of a separate search over sites and conformers, which a learned potential proposed and DFT relaxed. No path to that product was calculated. This case's series take this value. Its route or site, before it relaxed: with the molecule's Al brought to a Ge atom bonded to three Ge, and its Cl to a Ge atom bonded to three Ge, across the bond between those. In it Ge49 is bonded to Ge41, Ge52, Ge42 and Al73; Ge52 is bonded to Cl75, Ge44, Ge45 and Ge49; Al73 is bonded to Cl74, Cl76, Ge49 and Ge56; Cl75 is bonded to Ge52.", "eV": {"r²SCAN+rVV10": -1.41, "HSE06-D3(BJ)": -1.57, "rev-vdW-DF2": -1.09, "RPBE": -0.42}, "agreement": "The slab's 3 methods with dispersion agree on the sign, and span 0.48 eV, or 34% of r²SCAN+rVV10's value. RPBE, without dispersion, has the same sign as r²SCAN+rVV10."}], "rate_constants": {"about": "log₁₀ of rates in s⁻¹ over one saddle at one site, by harmonic transition-state theory. Each takes its method's energies, and r²SCAN+rVV10's quantum vibrations of the atoms that the zero-point terms cover, with those under 50 cm⁻¹ raised to that. The spread is that of the methods with dispersion. It isn't the whole error, since tunnelling, other paths, anharmonic motion and the other atoms' entropy are left out. None is given where a barrier is too low for the theory, or from a molecule that the method binds by under 3kT. They haven't been checked against measurements, and aren't rates of growth or etching.", "tables": [{"of": "From the path's start over the saddle. The molecule can desorb instead, so this doesn't rank gases by how readily they react.", "rates": [{"celsius": 100, "log10_per_second": {"r²SCAN+rVV10": 5.4, "HSE06-D3(BJ)": 6.0, "rev-vdW-DF2": 5.9, "RPBE": 7.1}, "spread_in_decades": 0.6}, {"celsius": 200, "log10_per_second": {"r²SCAN+rVV10": 7.0, "HSE06-D3(BJ)": 7.4, "rev-vdW-DF2": 7.4, "RPBE": 8.3}, "spread_in_decades": 0.4}, {"celsius": 300, "log10_per_second": {"r²SCAN+rVV10": 8.0, "HSE06-D3(BJ)": 8.4, "rev-vdW-DF2": 8.3, "RPBE": 9.1}, "spread_in_decades": 0.4}, {"celsius": 400, "log10_per_second": {"r²SCAN+rVV10": 8.7, "HSE06-D3(BJ)": 9.0, "rev-vdW-DF2": 9.0, "RPBE": 9.7}, "spread_in_decades": 0.3}]}, {"of": "Backwards from the path's end over the saddle.", "rates": [{"celsius": 100, "log10_per_second": {"r²SCAN+rVV10": 11.4, "HSE06-D3(BJ)": 11.1, "rev-vdW-DF2": 11.3, "RPBE": null}, "spread_in_decades": 0.3}, {"celsius": 200, "log10_per_second": {"r²SCAN+rVV10": 11.6, "HSE06-D3(BJ)": 11.3, "rev-vdW-DF2": 11.5, "RPBE": null}, "spread_in_decades": 0.3}, {"celsius": 300, "log10_per_second": {"r²SCAN+rVV10": 11.7, "HSE06-D3(BJ)": 11.5, "rev-vdW-DF2": 11.6, "RPBE": null}, "spread_in_decades": 0.2}, {"celsius": 400, "log10_per_second": {"r²SCAN+rVV10": 11.7, "HSE06-D3(BJ)": 11.6, "rev-vdW-DF2": 11.7, "RPBE": null}, "spread_in_decades": 0.1}]}]}, "states": {"about": "All of these are r²SCAN+rVV10's, unless a key names another method. An atom's number is its place in the cell, and a bonded neighbour is any atom within about 1.3 times the sum of the covalent radii, which at a saddle can be a mere contact. Energies count from the surface before the step, with any arriving gas far away. An imaginary wavenumber is from DFT's curvature along a direction that the optimiser's model gave, so its size is a lower limit. Bader's charges are left out where their basins were doubtful, and on a slab with covalent bonds between like atoms, where their signs can mislead. Löwdin's are on another scale, and are too positive by the electrons that their orbitals miss, as their mean shows. A slab's gap and edges are those of the whole thin slab at its k-points, surface states and underside included, so they aren't the material's own. Those points omit Γ, so they can overstate even the slab's gap, and serve only to compare states. Where a molecule has no bound empty level, its LUMO is a state of its box. The dipole is the whole cell's, and is positive where its positive end is on top.", "in_order": [{"state": "the surface before the step", "is": "a minimum", "lengths_Å": {"Ge50–Ge53": 2.53}, "bonded_neighbours_Å": {"Ge50": "Ge47 2.53, Ge42 2.53, Ge53 2.53", "Ge53": "Ge46 2.44, Ge45 2.44, Ge50 2.53"}, "loewdin_charges_e": {"Ge50": -0.09, "Ge53": 0.2, "mean of all atoms": 0.03}, "gap_eV": {"r²SCAN+rVV10": 0.42, "HSE06-D3(BJ)": 0.76}, "band_edges_from_the_vacuum_eV": {"r²SCAN+rVV10": {"highest_filled": -5.0, "lowest_empty": -4.58}, "HSE06-D3(BJ)": {"highest_filled": -5.1, "lowest_empty": -4.34}}, "dipole_e_Å": -0.15}, {"state": "the arriving gas", "is": "a molecule of AlCl₃", "lengths_Å": {"Al73–Cl74": 2.07}, "bonded_neighbours_Å": {"Al73": "Cl75 2.07, Cl76 2.07, Cl74 2.07", "Cl74": "Al73 2.07"}, "loewdin_charges_e": {"Al73": 1.07, "Cl74": -0.28, "mean of all atoms": 0.06}, "homo_lumo_gap_eV": {"r²SCAN+rVV10": 6.51, "HSE06-D3(BJ)": 7.14}}, {"state": "the path's start", "is": "a minimum", "energy_eV": -1.78, "lengths_Å": {"Al73–Ge50": 2.47, "Cl74–Ge53": 2.45, "Al73–Cl74": 2.29, "Ge50–Ge53": 2.51}, "bonded_neighbours_Å": {"Ge50": "Ge47 2.44, Ge42 2.44, Ge53 2.51, Al73 2.47", "Ge53": "Cl74 2.45, Ge45 2.45, Ge46 2.46, Ge50 2.51", "Al73": "Cl76 2.10, Cl75 2.13, Cl74 2.29, Ge50 2.47", "Cl74": "Al73 2.29, Ge53 2.45"}, "loewdin_charges_e": {"Ge50": -0.14, "Ge53": 0.24, "Al73": 0.8, "Cl74": -0.17, "mean of all atoms": 0.03}, "gap_eV": {"r²SCAN+rVV10": 0.62, "HSE06-D3(BJ)": 0.98}, "dipole_e_Å": -0.63}, {"state": "the saddle", "is": "a saddle", "energy_eV": -1.23, "lengths_Å": {"Al73–Ge50": 2.42, "Cl74–Ge53": 2.21, "Al73–Cl74": 4.04, "Ge50–Ge53": 2.51}, "angles_deg": {"Cl74–Al73–Ge50": 64, "Ge53–Ge50–Al73": 115, "Al73–Cl74–Ge53": 77, "Ge50–Ge53–Cl74": 103}, "imaginary_wavenumber_per_cm": 16, "bonded_neighbours_Å": {"Ge50": "Al73 2.42, Ge47 2.45, Ge42 2.46, Ge53 2.51", "Ge53": "Cl74 2.21, Ge45 2.46, Ge46 2.47, Ge50 2.51", "Al73": "Cl76 2.09, Cl75 2.09, Ge50 2.42", "Cl74": "Ge53 2.21"}, "loewdin_charges_e": {"Ge50": -0.16, "Ge53": 0.31, "Al73": 0.84, "Cl74": -0.27, "mean of all atoms": 0.03}, "gap_eV": {"r²SCAN+rVV10": 0.59, "HSE06-D3(BJ)": 0.95}, "dipole_e_Å": -0.44}, {"state": "the path's end", "is": "a minimum", "energy_eV": -1.27, "lengths_Å": {"Al73–Ge50": 2.4, "Cl74–Ge53": 2.19, "Al73–Cl74": 4.69, "Ge50–Ge53": 2.52}, "bonded_neighbours_Å": {"Ge50": "Al73 2.40, Ge47 2.45, Ge42 2.51, Ge53 2.52", "Ge53": "Cl74 2.19, Ge45 2.46, Ge46 2.47, Ge50 2.52", "Al73": "Cl76 2.11, Cl75 2.11, Ge50 2.40", "Cl74": "Ge53 2.19"}, "loewdin_charges_e": {"Ge50": -0.14, "Ge53": 0.32, "Al73": 0.81, "Cl74": -0.27, "mean of all atoms": 0.03}, "gap_eV": {"r²SCAN+rVV10": 0.65, "HSE06-D3(BJ)": 1.0}, "dipole_e_Å": -0.35}]}, "structures": {"about": "Positions in Å of the reacting groups and the atoms that hold them, with the vacuum along +z. The slab is periodic in its plane, so two bonded atoms may be printed a cell apart. The minima and saddles are r²SCAN+rVV10's.", "the path's start": "Ge42 7.16 7.03 13.96; Ge45 9.72 4.19 14.04; Ge46 12.78 7.25 14.06; Ge47 9.95 9.84 13.99; Ge50 8.98 8.00 15.27; Ge53 10.73 6.23 14.95; Al73 9.04 7.37 17.65; Cl74 10.84 5.97 17.39; Cl75 7.33 6.15 18.02; Cl76 9.55 8.79 19.11", "the saddle": "Ge42 7.16 7.01 13.94; Ge45 9.73 4.22 14.06; Ge46 12.74 7.24 14.06; Ge47 9.96 9.84 13.98; Ge50 9.05 7.93 15.22; Ge53 10.81 6.15 15.14; Al73 8.04 8.27 17.39; Cl74 11.20 5.75 17.28; Cl75 6.95 6.67 18.19; Cl76 7.91 10.15 18.30", "the path's end": "Ge42 7.20 7.02 13.91; Ge45 9.73 4.21 14.05; Ge46 12.74 7.24 14.06; Ge47 9.96 9.84 14.00; Ge50 9.10 7.93 15.27; Ge53 10.83 6.11 15.16; Al73 7.38 8.21 16.92; Cl74 11.29 5.63 17.25; Cl75 6.41 6.54 17.77; Cl76 6.51 10.08 17.33"}, "notes_on_the_results": {"doubts": ["At the saddle none of the step's own bonds is clearly forming or breaking: each is either well beyond a bond's length or little changed by the unstable mode, in which Cl76 moves most. So it's either a very loose saddle or that of another motion on the way, such as a group's turning. Values that rest on it are this path's, and a better path may lie lower."]}, "run_times": ["search for the step's paths with the learned potential PET-MAD and D3(BJ) (76 atoms): 1,444 s on 16 vCPUs (Intel Xeon).", "first guesses at the step's saddles with the learned potential PET-MAD and D3(BJ) (76 atoms): 342 s on 16 vCPUs (AMD EPYC).", "searches for saddles and their ends with a learned potential, and not DFT, 3 runs (76 atoms): 15 to 150 s each on one shared H100.", "turning groups about their bonds, with no energies: 2 s on 4 vCPUs (AMD EPYC).", "relaxations with a learned potential, and not DFT, 2 runs (76 atoms): 20 to 43 s each on one shared H100.", "checks of the proposed structures with the learned potential PET-MAD and D3(BJ), 2 runs (76 atoms): 15 to 210 s each on 8 vCPUs (AMD EPYC, Intel Xeon).", "r²SCAN+rVV10 relaxation in our DFT code, with the learned potential PET-MAD choosing the steps, 9 runs (72 to 76 atoms): 42 to 414 s each on 16 vCPUs (AMD EPYC, Intel Xeon).", "r²SCAN+rVV10 single point in our DFT code, with a search for lower electronic states, 12 runs (72 to 76 atoms): 122 to 703 s each on 16 vCPUs (AMD EPYC, AMD EPYC 9755, Intel Xeon, Intel Xeon Platinum 8488C).", "r²SCAN+rVV10 relaxation of a molecule in our DFT code, with the learned potential PET-MAD choosing the steps (4 atoms): 19 s on 8 vCPUs (AMD EPYC).", "r²SCAN+rVV10 single point of a molecule in our DFT code, with a search for lower electronic states (4 atoms): 19 s on 8 vCPUs (AMD EPYC).", "r²SCAN+rVV10 search for saddles and their ends in our DFT code, with the learned potential PET-MAD choosing the steps (76 atoms): 1,442 s on 16 vCPUs (AMD EPYC).", "search for the lowest product with the learned potential PET-MAD and D3(BJ) (76 atoms): 161 s on 16 vCPUs (AMD EPYC).", "rev-vdW-DF2 single point in our DFT code, with a search for lower electronic states, 2 runs (72 to 76 atoms): 105 to 133 s each on 16 vCPUs (AMD EPYC, Intel Xeon).", "RPBE single point in our DFT code, with a search for lower electronic states, 2 runs (72 to 76 atoms): 92 to 531 s each on 16 vCPUs (AMD EPYC, Intel Xeon).", "HSE06-D3(BJ) single point in our DFT code, with a search for lower electronic states (76 atoms): 634 s on 16 vCPUs (AMD EPYC).", "rev-vdW-DF2 single point of a molecule in our DFT code, with a search for lower electronic states (4 atoms): 13 s on 8 vCPUs (AMD EPYC).", "RPBE single point of a molecule in our DFT code, with a search for lower electronic states (4 atoms): 10 s on 8 vCPUs (AMD EPYC).", "HSE06-D3(BJ) single point of a molecule in our DFT code, with a search for lower electronic states (4 atoms): 14 s on 8 vCPUs (AMD EPYC).", "HSE06-D3(BJ) single point in our DFT code, with a search for lower electronic states (72 atoms): 21 s on one H200.", "rev-vdW-DF2 single points on 3 structures in our DFT code, with a search for lower electronic states (76 atoms): 314 s on 16 vCPUs (AMD EPYC).", "RPBE single points on 3 structures in our DFT code, with a search for lower electronic states (76 atoms): 328 s on 16 vCPUs (AMD EPYC).", "HSE06-D3(BJ) single points on 3 structures in our DFT code, with a search for lower electronic states (76 atoms): 2,644 s on 16 vCPUs (Intel Xeon 6975P-C).", "r²SCAN+rVV10 force constants by finite differences in our DFT code, 4 runs (72 to 76 atoms): 620 to 1,389 s each on 16 vCPUs (AMD EPYC, Intel Xeon).", "r²SCAN+rVV10 force constants by finite differences in our DFT code (4 atoms): 55 s on 8 vCPUs (AMD EPYC)."]}